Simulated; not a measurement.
{"formula": "CsLi2CeBr6", "space_group": "R-3", "property": "Bader charges", "method": {"name": "r²SCAN+U (U = 1 eV on Ce), with Bader's analysis of the density", "program": "our DFT code", "known_error": "In our tests on over 100 crystals, our DFT code's and VASP's mean charges of an element differed by 0.01 e in the median, and by about 0.3 e at most, in perchlorates, where our DFT code's match a calculation with all the electrons."}, "notes": ["A Bader charge is not an oxidation state: in a salt it's usually smaller, and in an alloy it also counts how the atoms share the space.", "Our own script averages the atoms' charges, and gives any maximum of the density on a bond between two like atoms of a non-metal or metalloid to those atoms.", "The remaining notes are on the crystal's structure and ground state.", "In our tests on UO₂, CeO₂ and CeF₃, the gap in r²SCAN+U was about 1 to 3 eV too narrow (against the measured gaps in Chen and Kaltsoyannis, J. Phys. Chem. C 126, 11426, 2022; Lukens et al., Chemical Science, 2023; and Itoh et al., Journal of Luminescence, 2009).", "r²SCAN+U can choose the wrong magnetic order, or give one to a crystal that really has none."], "caution": "The crystal's structure or ground state is in some doubt; see the notes after the results.", "values": {"mean_charges_e": {"Cs": 0.89, "Li": 0.92, "Ce": 2.0, "Br": -0.79}, "mean_basin_volumes_Å3": {"Cs": 39.4, "Li": 4.1, "Ce": 20.9, "Br": 41.5}}, "structure": {"cell": {"a": 7.099, "c": 26.252}, "sites": [["Cs", "3a", 0, 0, 0], ["Li", "6c", 0, 0, 0.1697], ["Ce", "3b", 0, 0, 0.5], ["Br", "18f", 0.0014, 0.3474, 0.4403]], "relaxed_in": "r²SCAN+U (U = 1 eV on Ce)", "starting_structure": "a calculated one from the Alexandria database"}, "ground_state": {"method": "r²SCAN+U", "program": "our DFT code", "energy_above_hull_meV_per_atom": 32, "magnetic_order": "ferromagnetic", "kind_of_order_is_decided_in_this_method": false}, "notes_on_the_results": {"notes": ["The basins leave out 17% of the cell, where the density is under 0.001 electrons per bohr³.", "The remaining notes are on the crystal's structure and ground state.", "The magnetic order is undecided, since the lowest states are too close to rank with confidence. The spins lie 7.1 Å or more apart and hardly couple, so they would be paramagnetic at all but the lowest temperatures."]}, "run_times": {"this_property": ["Our DFT code, r²SCAN+U single point with Bader charges (10 atoms, 128 k-points, spin-polarised): 23 s on 16 vCPUs (Intel Xeon)."]}}